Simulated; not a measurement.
{"formula": "Cu2GeSe2S", "space_group": "Cmc2_1", "property": "relaxed structure and formation energy", "method": {"name": "r²SCAN", "program": "dft", "known_error": "On compounds other than oxides and halides in our tests, it missed measured formation enthalpies by 0.06 eV per atom and volumes by 1.6% on average. Its competing phases and elements may have used any of our builds. Put on one zero, their energies agreed within 0.13 meV per atom in nine of ten, but about one magnetic run in fifty ended in another state."}, "notes": ["A learned potential took the relaxation's first steps, and DFT finished it. No distortion of lower symmetry was looked for, except any that an order of spins or orbitals brings, so the crystal may be unstable against one.", "The hull is built from a list of measured and predicted phases of these elements, in the same method. Most of those were relaxed by a learned potential and then loosely by DFT, which in a few left the potential's cell as it was.", "In our tests the cohesive energies of 22 transition metals missed by 0.4 eV per atom on average, and a compound carries its elements' errors in proportion.", "The formation energy is relative to fcc Cu, diamond Ge, trigonal Se and orthorhombic S₈.", "Our list of phases has no other structure of this formula, so none was compared.", "r²SCAN puts Cu's and Ag's filled d levels too high, so such a compound's gap is typically 0.6 to 1.1 eV too narrow, and can close."], "caution": "Some of these results are doubtful; see the notes after them.", "values": {"formation_energy_eV_per_atom": -0.311, "energy_above_hull_meV_per_atom": 34, "cohesive_energy_eV_per_atom": 3.59, "band_gap_eV": 0.3, "gap_is_direct": true, "least_direct_gap_eV": 0.3, "density_g_per_cm3": 5.29, "volume_Å3_per_atom": 20.4, "magnetic_order": "none", "dimensions_of_bonding": 3, "is_polar": true, "nearest_neighbours_Å": {"Cu–S": 2.26, "Ge–S": 2.33, "Ge–Se": 2.35}, "neighbours": {"Cu": "1 S at 2.26 Å and 3 Se (1 at 2.40, 1 at 2.42 and 1 at 2.43 Å) [CuSSe₃ tetrahedron, angles 104 to 116°]", "Ge": "2 S at 2.33 and 2.39 Å and 2 Se at 2.35 Å [GeS₂Se₂ tetrahedron]", "Se": "1 Ge at 2.35 Å and 3 Cu (1 at 2.40, 1 at 2.42 and 1 at 2.43 Å)", "S": "2 Cu at 2.26 Å and 2 Ge at 2.33 and 2.39 Å"}, "shortest_distances_of_other_pairs_Å": {"Cu–Cu": 3.58, "Cu–Ge": 3.74, "Ge–Ge": 3.87}, "lowest_mixture_of_other_formulas": [{"formula": "Cu5Ge2Se7", "space_group": "C2", "share_of_atoms": 0.6, "formation_energy_eV_per_atom": -0.311, "structure_is_by_analogy": true}, {"formula": "Cu5Ge2S7", "space_group": "C2", "share_of_atoms": 0.333, "formation_energy_eV_per_atom": -0.427, "structure_is_by_analogy": true}, {"formula": "GeSe2", "space_group": "P2_1/c", "share_of_atoms": 0.05, "formation_energy_eV_per_atom": -0.317, "structure_is_from": "the Materials Project"}, {"formula": "Ge", "share_of_atoms": 0.017}], "energy_above_that_mixture_meV_per_atom": 34}, "structure": {"cell": {"a": 11.579, "b": 6.66, "c": 6.35}, "sites": [["Cu", "8b", 0.1546, 0.1738, 0], ["Ge", "4a", 0, 0.334, 0.4905], ["Se", "8b", 0.1682, 0.169, 0.3766], ["S", "4a", 0, 0.3364, 0.8669]], "relaxed_in": "r²SCAN", "before_relaxation": {"source": "a calculated one from the Alexandria database", "space_group": "Cmc2_1", "cell": {"a": 11.715, "b": 6.735, "c": 6.42}, "sites": [["Cu", "8b", 0.1552, 0.1741, 0], ["Ge", "4a", 0, 0.3337, 0.4918], ["Se", "8b", 0.1688, 0.1676, 0.3765], ["S", "4a", 0, 0.335, 0.8695]]}}, "notes_on_the_results": {"notes": ["With a gap as narrow as this crystal's, r²SCAN can put the wrong valley lowest, as it does in Ge.", "Through its 3 Se and 1 S, Cu shares corners with 7 Cu (Cu–S/Se–Cu 105 to 112°) and 5 Ge. Through its 2 Se and 2 S, Ge shares corners with 10 Cu and 2 Ge (Ge–S–Ge 110°).", "No moments survive from a start with parallel spins.", "The band gap is direct, at Γ."]}, "run_times": {"relaxation_and_ground_state": ["The learned potential PET-MAD, first guess at the structure, which DFT may not use (12 atoms): 11 s on 4 vCPUs (Intel Xeon).", "r²SCAN single point, 5 runs (12 atoms): from 26 s (36 k-points, spin-polarised) to 1.8 min (6×6×6 k-mesh) on 4 vCPUs (Intel Xeon), summing to 4.7 min.", "r²SCAN relaxation (12 atoms, 96 k-points, 5 steps): 14 s on 16 vCPUs (AMD EPYC).", "r²SCAN single point with band energies (12 atoms, 96 k-points, bands at 114 k-points): 32 s on 16 vCPUs (Intel Xeon).", "r²SCAN single point with band energies (12 atoms, 96 k-points, bands at 4 k-points): 53 s on 4 vCPUs (Intel Xeon).", "Together these used 35 vCPU-minutes."]}}